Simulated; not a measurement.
{"material": "amorphous Ho₂O₃ on monolayer WSe₂", "family": "amorphous insulators on monolayer channels", "design": {"channel": "WSe2", "host": "Ho", "guest": null, "share": 0.4, "nitrogen": 0}, "what": "one periodic stack of amorphous Ho₂O₃ and monolayer WSe₂, with two interfaces", "formula": "Ho46W12H8O73Se24", "method": "A stack is periodic, with one perfect trigonal prismatic sheet of 12 formula units between the two faces of a film of the insulator. The film was melted and quenched alone by the learned potential PET-MAD, with every mass set to 25 u, and four hydrogens on each face, which extra anions balance (two H₂O in an oxide). Restraints kept it within 21 Å, the anions apart, and each hydrogen on an anion near its face. That potential, with D3's dispersion, laid the sheet on the film and set the stack's height. Then r²SCAN+rVV10 relaxed its atoms for up to about eight steps at Γ, and r²SCAN at one other k-point lined up the sheet and the film's middle by the potentials at their atoms. The insulator's edges are medians over 6 cells of the glass alone, which PET-MAD quenched and r²SCAN relaxed. They are from PBE0 with 1/ε∞ of exact exchange, in one snapshot of PET-MAD's zero-point and 300 K vibrations. The sheet is cut from the 2H crystal, as r²SCAN+rVV10 relaxes that. Its edges are the free sheet's in HSE06, each moved as spin–orbit coupling moves r²SCAN's. The code is our DFT code, but for the crystal, the spin–orbit shifts and the glass's ε∞, which are VASP's.", "check_against_measurements": {"summary": "This method failed its check, against 20 barriers for holes by photoemission on MoS₂ and WS₂ of one or more layers. A change of insulator was 1.31 eV off (root mean square), where 0.5 was allowed and predicting no change gives 1.28. The values were 1.0 eV off, and the worst, one each of TiO₂ and ZnO, 2.5 eV. Three changes of channel on silica were 0.95 eV off, against 0.57. Six conduction edges by internal photoemission were from 0.4 eV too low to 1.4 eV too high. These figures are from before hydrogen was tethered to the anions in the melt. The channel's gap, which the barrier for electrons subtracts, is unchecked, as are the density, the permittivity and the bonds.", "properties": {}}, "known_limit": "Where our DFT code holds a lanthanide's 4f shell in the core, it uses pslibrary's PAW files with an added f projector. That projector was set by agreement with VASP, so a repeat in VASP isn't wholly independent.", "caveats": ["The barriers rest on the dipoles of the film's faces, which the potential and the assumed amount of hydrogen set, and the standard errors leave that out. The potential feels no long-range field, and nothing keeps a film unpolarised. So a stack's barriers are for the film's middle, between faces whose own can differ by 2 eV. An insulator that is grown on a sheet may meet it quite differently, and its screening of the sheet's gap isn't included.", "A stack has a gap if r²SCAN gives it over 0.3 eV at its one k-point. The others are averaged in, and the mean is unsound if they are the majority.", "The learned potential treated Ho as Y. DFT has Ho with its 4f shell in the core, so the edges leave out any 4f levels.", "By our own rule, a cell is partly crystallised if its cations' strongest Bragg peak is over half a perfect crystal's. Glassy ones have 0.15 to 0.4 of it, and some lie between.", "The hybrid's gaps of these glasses can miss those of real films by about 2 eV either way. Silica's is 9.9 eV against a measured 8.9 (Afanas'ev and Stesmans, 2000).", "The quick quench leaves defects in some films, such as molecules of water, or silicon with under four anions."], "this_stack": {"electron_barrier_ev": 2.358, "hole_barrier_ev": 1.123, "r2scan_gap_at_one_k_point_ev": 1.553}, "mean_of_all_stacks": {"electron_barrier_ev": 2.471, "hole_barrier_ev": 1.01, "percent_with_a_gap": 100.0}, "partly_crystallised": false, "strongest_bragg_peak_of_the_cations": 0.337, "closest_pair_across_without_hydrogen": {"atoms": "Se–O", "angstrom": 2.78}, "hydrogens_on_no_anion": 0, "oxygens_with_two_or_more_hydrogens": 0, "quench_ps": 14.7, "structure_from_learned_potential": {"lattice_angstrom": [[11.424, 0.0, 0.0], [-5.712, 9.894, 0.0], [0.0, 0.0, 25.356]], "sites_fractional": [["W", 0.1815, 0.667, 0.0607], ["Se", 0.8457, 0.3341, 0.9954], ["Se", 0.8461, 0.3332, 0.1259], ["W", 0.3473, 0.0018, 0.0618], ["Se", 0.0124, 0.6663, 0.9964], ["Se", 0.0151, 0.6656, 0.1257], ["W", 0.1816, 0.1688, 0.0617], ["Se", 0.8497, 0.8346, 0.9969], ["Se", 0.846, 0.8329, 0.1262], ["W", 0.3457, 0.5004, 0.0607], ["Se", 0.0146, 0.1679, 0.9955], ["Se", 0.0153, 0.1712, 0.1258], ["W", 0.5125, 0.8336, 0.0611], ["Se", 0.1802, 0.5013, 0.9945], ["Se", 0.1807, 0.5014, 0.1268], ["W", 0.5135, 0.3346, 0.0615], ["Se", 0.1808, 0.0013, 0.9967], ["Se", 0.1802, 0.0013, 0.1277], ["W", 0.6791, 0.6664, 0.0611], ["Se", 0.347, 0.3335, 0.9955], ["Se", 0.3478, 0.3358, 0.1272], ["W", 0.8487, 0.0019, 0.0611], ["Se", 0.5135, 0.668, 0.9954], ["Se", 0.512, 0.6666, 0.1264], ["W", 0.6792, 0.1673, 0.061], ["Se", 0.3468, 0.8359, 0.9955], ["Se", 0.347, 0.8339, 0.1268], ["W", 0.845, 0.4996, 0.0615], ["Se", 0.5129, 0.1676, 0.9956], ["Se", 0.5139, 0.1682, 0.1272], ["W", 0.0153, 0.8343, 0.0618], ["Se", 0.68, 0.5004, 0.9955], ["Se", 0.6791, 0.5016, 0.1273], ["W", 0.0144, 0.336, 0.0605], ["Se", 0.6808, 0.0003, 0.9957], ["Se", 0.6812, 1.0, 0.1258], ["O", 0.8047, 0.8305, 0.3142], ["Ho", 0.572, 0.8161, 0.8745], ["O", 0.6246, 0.1986, 0.5671], ["O", 0.3415, 0.5863, 0.3849], ["O", 0.4579, 0.1252, 0.3145], ["O", 0.5609, 0.7327, 0.7989], ["O", 0.8294, 0.6166, 0.3409], ["O", 0.8698, 0.5882, 0.674], ["O", 0.9255, 0.0166, 0.2357], ["O", 0.6068, 0.1024, 0.4565], ["Ho", 0.2781, 0.6158, 0.5255], ["Ho", 0.3802, 0.9005, 0.3031], ["Ho", 0.0508, 0.7441, 0.7145], ["O", 0.0385, 0.9019, 0.3813], ["Ho", 0.6803, 0.5681, 0.5009], ["O", 0.6091, 0.6689, 0.4368], ["O", 0.1509, 0.6511, 0.4615], ["O", 0.4531, 0.8099, 0.5023], ["O", 0.7907, 0.0515, 0.5442], ["Ho", 0.6472, 0.1508, 0.8044], ["O", 0.5975, 0.3686, 0.2577], ["O", 0.9716, 0.3423, 0.5668], ["O", 0.122, 0.1137, 0.4792], ["Ho", 0.9286, 0.1733, 0.6231], ["Ho", 0.6237, 0.112, 0.6517], ["O", 0.5593, 0.0074, 0.2406], ["O", 0.48, 0.1817, 0.7983], ["Ho", 0.7478, 0.6885, 0.7998], ["Ho", 0.6867, 0.5851, 0.2781], ["O", 0.3291, 0.3262, 0.6132], ["Ho", 0.1304, 0.7742, 0.3923], ["O", 0.9018, 0.3405, 0.4412], ["O", 0.6096, 0.4889, 0.765], ["Ho", 0.338, 0.586, 0.7832], ["O", 0.8845, 0.6645, 0.45], ["Ho", 0.0611, 0.6138, 0.2757], ["O", 0.3517, 0.4292, 0.8422], ["O", 0.34, 0.7006, 0.8675], ["O", 0.0983, 0.5744, 0.6839], ["O", 0.1217, 0.5174, 0.7982], ["O", 0.3929, 0.6391, 0.5964], ["O", 0.2298, 0.8265, 0.7717], ["Ho", 0.2468, 0.2771, 0.5329], ["O", 0.3433, 0.2425, 0.3883], ["Ho", 0.0132, 0.9003, 0.2901], ["O", 0.3511, 0.8918, 0.3917], ["O", 0.8592, 0.9913, 0.4256], ["Ho", 0.6951, 0.9067, 0.2702], ["O", 0.5137, 0.2156, 0.677], ["Ho", 0.8232, 0.4733, 0.3965], ["O", 0.4758, 0.4033, 0.5154], ["O", 0.8265, 0.3045, 0.6618], ["Ho", 0.6303, 0.8576, 0.7221], ["O", 0.7995, 0.3368, 0.7691], ["O", 0.1308, 0.8131, 0.9024], ["O", 0.0585, 0.1121, 0.5836], ["O", 0.2405, 0.8965, 0.6655], ["Ho", 0.1202, 0.6967, 0.8335], ["Ho", 0.4628, 0.0109, 0.5293], ["O", 0.0458, 0.5632, 0.3588], ["O", 0.2473, 0.4357, 0.4787], ["O", 0.9386, 0.3822, 0.2525], ["Ho", 0.3933, 0.3169, 0.7818], ["O", 0.9155, 0.6939, 0.2392], ["O", 0.4769, 0.9257, 0.6051], ["Ho", 0.7945, 0.2337, 0.5152], ["Ho", 0.1607, 0.9965, 0.6101], ["O", 0.1559, 0.8247, 0.3052], ["Ho", 0.3767, 0.2804, 0.2983], ["O", 0.6405, 0.7343, 0.6542], ["Ho", 0.1216, 0.4608, 0.4142], ["O", 0.7185, 0.7357, 0.8824], ["Ho", 0.6943, 0.4089, 0.7106], ["O", 0.1441, 0.1168, 0.304], ["O", 0.3365, 0.0975, 0.5546], ["O", 0.8192, 0.8831, 0.7609], ["O", 0.622, 0.4058, 0.4296], ["O", 0.6504, 0.0171, 0.8617], ["O", 0.735, 0.0003, 0.65], ["O", 0.5656, 0.0182, 0.7343], ["O", 0.615, 0.4884, 0.6382], ["O", 0.2542, 0.3818, 0.2701], ["Ho", 0.8115, 0.7804, 0.3953], ["Ho", 0.5128, 0.1864, 0.4008], ["Ho", 0.9509, 0.4899, 0.6167], ["O", 0.0198, 0.8568, 0.5546], ["Ho", 0.7998, 0.7, 0.6245], ["Ho", 0.4433, 0.4603, 0.4175], ["Ho", 0.0132, 0.035, 0.7316], ["O", 0.8042, 0.1196, 0.3046], ["O", 0.3363, 0.4334, 0.7321], ["Ho", 0.4405, 0.5254, 0.6583], ["O", 0.1466, 0.6592, 0.5761], ["Ho", 0.0392, 0.2319, 0.281], ["O", 0.7104, 0.2692, 0.3595], ["Ho", 0.391, 0.5943, 0.2942], ["Ho", 0.019, 0.6907, 0.5177], ["O", 0.9885, 0.8835, 0.6713], ["Ho", 0.6115, 0.8388, 0.5833], ["Ho", 0.8168, 0.1502, 0.3891], ["O", 0.8334, 0.5491, 0.5573], ["O", 0.4115, 0.7018, 0.7069], ["O", 0.4994, 0.4882, 0.3311], ["Ho", 0.9264, 0.9766, 0.5162], ["Ho", 0.2983, 0.7391, 0.6474], ["Ho", 0.9925, 0.3859, 0.7362], ["O", 0.74, 0.7609, 0.5464], ["O", 0.9434, 0.6905, 0.7911], ["O", 0.0426, 0.2619, 0.3687], ["Ho", 0.1134, 0.1165, 0.3964], ["O", 0.002, 0.2078, 0.7064], ["O", 0.5349, 0.8446, 0.3321], ["O", 0.2719, 0.687, 0.2667], ["Ho", 0.6669, 0.2279, 0.2772], ["Ho", 0.5005, 0.3004, 0.5944], ["O", 0.5799, 0.6897, 0.2479], ["O", 0.2243, 0.1119, 0.751], ["Ho", 0.3585, 0.0264, 0.7378], ["Ho", 0.4761, 0.792, 0.4152], ["H", 0.9202, 0.7037, 0.2013], ["H", 0.5283, 0.993, 0.2045], ["H", 0.9321, 0.3756, 0.2144], ["H", 0.9412, 0.0205, 0.1983], ["H", 0.7808, 0.7508, 0.9105], ["H", 0.1449, 0.9024, 0.8977], ["H", 0.3476, 0.4233, 0.8799], ["H", 0.2959, 0.6308, 0.8937]]}, "structure_after_r2scan": {"lattice_angstrom": [[11.424, 0.0, 0.0], [-5.712, 9.894, 0.0], [0.0, 0.0, 25.356]], "sites_fractional": [["W", 0.2135, 0.6669, 0.0586], ["Se", 0.8794, 0.3344, 0.9929], ["Se", 0.8789, 0.3326, 0.1239], ["W", 0.3801, 0.0012, 0.0588], ["Se", 0.046, 0.6663, 0.9931], ["Se", 0.0481, 0.6663, 0.1251], ["W", 0.2145, 0.1677, 0.0593], ["Se", 0.8825, 0.8345, 0.9935], ["Se", 0.8796, 0.8333, 0.124], ["W", 0.3795, 0.5007, 0.0588], ["Se", 0.0479, 0.1678, 0.993], ["Se", 0.0482, 0.1696, 0.1243], ["W", 0.5465, 0.8338, 0.0586], ["Se", 0.2133, 0.5009, 0.9925], ["Se", 0.2136, 0.5008, 0.125], ["W", 0.547, 0.3347, 0.059], ["Se", 0.2132, 0.0007, 0.9933], ["Se", 0.2139, 0.0007, 0.1254], ["W", 0.7124, 0.6669, 0.0584], ["Se", 0.38, 0.3336, 0.993], ["Se", 0.3809, 0.3351, 0.1252], ["W", 0.8805, 0.0013, 0.0587], ["Se", 0.5453, 0.6669, 0.9926], ["Se", 0.5461, 0.6671, 0.1246], ["W", 0.7123, 0.1658, 0.0584], ["Se", 0.3793, 0.8347, 0.9925], ["Se", 0.3801, 0.8338, 0.1246], ["W", 0.8795, 0.5008, 0.0593], ["Se", 0.5464, 0.1676, 0.9927], ["Se", 0.5473, 0.1682, 0.1247], ["W", 0.0484, 0.8335, 0.059], ["Se", 0.7137, 0.5007, 0.9927], ["Se", 0.7125, 0.5014, 0.1251], ["W", 0.0473, 0.335, 0.0585], ["Se", 0.7139, 0.0001, 0.9924], ["Se", 0.7132, 0.9997, 0.1246], ["O", 0.7946, 0.8269, 0.3183], ["Ho", 0.5606, 0.8122, 0.8693], ["O", 0.6135, 0.199, 0.5682], ["O", 0.3322, 0.5821, 0.3876], ["O", 0.4506, 0.1221, 0.3202], ["O", 0.5502, 0.7282, 0.7953], ["O", 0.8266, 0.6204, 0.3446], ["O", 0.8585, 0.5894, 0.6732], ["O", 0.9149, 0.0157, 0.2394], ["O", 0.5959, 0.1073, 0.4595], ["Ho", 0.2679, 0.6201, 0.5262], ["Ho", 0.3709, 0.896, 0.3085], ["Ho", 0.0392, 0.7455, 0.7126], ["O", 0.0298, 0.9008, 0.3844], ["Ho", 0.6712, 0.5698, 0.503], ["O", 0.5996, 0.6678, 0.439], ["O", 0.1353, 0.6463, 0.4633], ["O", 0.4421, 0.8119, 0.5037], ["O", 0.7792, 0.0536, 0.5448], ["Ho", 0.6293, 0.1496, 0.8016], ["O", 0.588, 0.3665, 0.2633], ["O", 0.9584, 0.3427, 0.5675], ["O", 0.1118, 0.1166, 0.4819], ["Ho", 0.9148, 0.1755, 0.6229], ["Ho", 0.6117, 0.1137, 0.6518], ["O", 0.5516, 0.0045, 0.2444], ["O", 0.4623, 0.1785, 0.7962], ["Ho", 0.7371, 0.6888, 0.7961], ["Ho", 0.6769, 0.5829, 0.2842], ["O", 0.3208, 0.3291, 0.613], ["Ho", 0.1182, 0.7685, 0.3942], ["O", 0.8928, 0.3402, 0.4431], ["O", 0.599, 0.4897, 0.7615], ["Ho", 0.3263, 0.585, 0.7788], ["O", 0.873, 0.6637, 0.4526], ["Ho", 0.0543, 0.6121, 0.2793], ["O", 0.3381, 0.425, 0.8359], ["O", 0.3324, 0.6953, 0.8637], ["O", 0.0861, 0.5764, 0.6833], ["O", 0.1105, 0.5185, 0.7956], ["O", 0.3839, 0.6434, 0.5964], ["O", 0.2171, 0.8266, 0.7697], ["Ho", 0.2357, 0.2816, 0.5342], ["O", 0.3343, 0.2436, 0.3916], ["Ho", 0.0032, 0.896, 0.2954], ["O", 0.3358, 0.8743, 0.3939], ["O", 0.8531, 0.9916, 0.428], ["Ho", 0.6861, 0.9045, 0.2756], ["O", 0.5033, 0.22, 0.6765], ["Ho", 0.8171, 0.475, 0.4001], ["O", 0.4632, 0.404, 0.5151], ["O", 0.8153, 0.3072, 0.6611], ["Ho", 0.6186, 0.8587, 0.7205], ["O", 0.7832, 0.3347, 0.767], ["O", 0.1361, 0.8154, 0.9004], ["O", 0.0466, 0.1144, 0.5854], ["O", 0.227, 0.8959, 0.6644], ["Ho", 0.1076, 0.6948, 0.8297], ["Ho", 0.4534, 0.0126, 0.531], ["O", 0.0367, 0.5602, 0.3612], ["O", 0.2379, 0.4393, 0.4812], ["O", 0.9477, 0.3839, 0.2556], ["Ho", 0.3833, 0.3175, 0.7753], ["O", 0.9098, 0.6901, 0.242], ["O", 0.467, 0.928, 0.6061], ["Ho", 0.7818, 0.2338, 0.5165], ["Ho", 0.1496, 0.9998, 0.6106], ["O", 0.1468, 0.8224, 0.3086], ["Ho", 0.3677, 0.2802, 0.304], ["O", 0.6322, 0.7375, 0.6536], ["Ho", 0.1114, 0.4591, 0.4169], ["O", 0.7142, 0.7435, 0.8789], ["Ho", 0.685, 0.4108, 0.7078], ["O", 0.1341, 0.1132, 0.308], ["O", 0.3258, 0.096, 0.556], ["O", 0.8077, 0.8821, 0.7585], ["O", 0.6161, 0.4096, 0.4322], ["O", 0.633, 0.0115, 0.8567], ["O", 0.723, 0.0023, 0.65], ["O", 0.5513, 0.0188, 0.7326], ["O", 0.6068, 0.492, 0.6344], ["O", 0.2478, 0.3793, 0.2763], ["Ho", 0.8039, 0.7812, 0.3994], ["Ho", 0.5108, 0.1964, 0.4048], ["Ho", 0.9411, 0.4926, 0.6163], ["O", 0.0078, 0.8591, 0.5563], ["Ho", 0.7913, 0.7036, 0.6237], ["Ho", 0.4324, 0.4598, 0.4218], ["Ho", 0.9994, 0.0355, 0.7287], ["O", 0.7946, 0.1194, 0.3086], ["O", 0.3262, 0.4359, 0.7277], ["Ho", 0.434, 0.5299, 0.6557], ["O", 0.1364, 0.661, 0.5765], ["Ho", 0.0311, 0.2297, 0.2858], ["O", 0.7035, 0.2722, 0.3631], ["Ho", 0.383, 0.5915, 0.2986], ["Ho", 0.0096, 0.6948, 0.5192], ["O", 0.9762, 0.8829, 0.6706], ["Ho", 0.6018, 0.8416, 0.584], ["Ho", 0.8104, 0.1513, 0.3921], ["O", 0.8267, 0.5539, 0.5579], ["O", 0.4022, 0.7053, 0.7054], ["O", 0.4929, 0.4878, 0.3355], ["Ho", 0.9163, 0.9794, 0.5183], ["Ho", 0.2872, 0.7409, 0.6468], ["Ho", 0.9768, 0.3858, 0.7346], ["O", 0.7302, 0.7642, 0.5466], ["O", 0.933, 0.6913, 0.7895], ["O", 0.0329, 0.2591, 0.3721], ["Ho", 0.1038, 0.1148, 0.3994], ["O", 0.9865, 0.2085, 0.7058], ["O", 0.528, 0.8436, 0.336], ["O", 0.265, 0.6854, 0.2718], ["Ho", 0.6508, 0.2211, 0.2828], ["Ho", 0.4883, 0.3004, 0.5941], ["O", 0.5713, 0.6874, 0.2523], ["O", 0.2113, 0.1113, 0.7453], ["Ho", 0.344, 0.025, 0.7353], ["Ho", 0.4667, 0.7852, 0.4178], ["H", 0.9105, 0.7004, 0.2043], ["H", 0.5152, 0.9861, 0.2092], ["H", 0.9376, 0.3744, 0.2177], ["H", 0.9329, 0.0185, 0.2023], ["H", 0.7907, 0.7751, 0.9022], ["H", 0.1842, 0.9107, 0.8922], ["H", 0.3359, 0.4199, 0.8737], ["H", 0.2829, 0.617, 0.8859]]}, "definitions": "The barrier for holes is the channel's valence edge less the insulator's, and that for electrons is the insulator's conduction edge less the channel's. By our own rule, the glass's valence edge passes over one filled level for every 20 anions, which in oxides usually puts it 0.2 to 0.7 eV under the highest, and with nitrogen can put it further. Its conduction edge passes over up to as many empty levels that are spread over fewer than ten atoms.", "run_times": ["r²SCAN and HSE06 on the channel in our DFT code, 2 runs (3 to 12 atoms): 24 to 45 s each on 16 vCPUs (AMD EPYC, Intel Xeon).", "melt, quench and vibrations of the glass with PET-MAD, 6 runs (95 atoms): 888 to 1,069 s each on 4 vCPUs (Intel Xeon).", "r²SCAN relaxation of the glass in our DFT code, 6 runs (95 atoms): 86 to 418 s each on 16 vCPUs (AMD EPYC).", "levels of the glass in our DFT code, once with HSE06 and twice with dielectric-dependent PBE0, 6 runs (95 atoms): 182 to 625 s each on 16 vCPUs (AMD EPYC, Intel Xeon).", "melt and quench of the film with PET-MAD, 16 runs (127 atoms): 2,087 to 2,541 s each on 4 vCPUs (AMD EPYC).", "relaxation of the sheet on the film with PET-MAD and D3, 16 runs (163 atoms): 475 to 734 s each on 4 vCPUs (AMD EPYC).", "r²SCAN+rVV10 relaxation of the stack in our DFT code, 16 runs (163 atoms): 100 to 213 s each on 16 vCPUs (AMD EPYC, Intel Xeon)."]}